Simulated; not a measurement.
{"formula": "Mg3Au4", "space_group": "R-3", "property": "Bader charges", "method": {"name": "r²SCAN, with Bader's analysis of the density", "program": "our DFT code", "known_error": "In our tests on over 100 crystals, our DFT code's and VASP's mean charges of an element differed by 0.01 e in the median, and by about 0.3 e at most, in perchlorates, where our DFT code's match a calculation with all the electrons."}, "notes": ["Sites are numbered by element in the order of the structure's list, and are given only where an element's atoms differ by 0.05 e or more.", "A Bader charge is not an oxidation state: in a salt it's usually smaller, and in an alloy it also counts how the atoms share the space.", "Our own script averages the atoms' charges, and gives any maximum of the density on a bond between two like atoms of a non-metal or metalloid to those atoms.", "Electrons between the atoms, as in an electride, count as an atom's unless the density has a maximum there.", "The values leave out spin–orbit coupling."], "values": {"mean_charges_e": {"Mg": 1.63, "Au": -1.22}, "charges_of_unlike_sites_e": {"Au1": -1.21, "Au2": -0.58, "Au3": -1.33}, "mean_basin_volumes_Å3": {"Mg": 5.6, "Au": 26.5}}, "structure": {"cell": {"a": 12.304, "c": 5.618}, "sites": [["Mg", "18f", 0.0475, 0.2267, 0.1981], ["Au", "3a", 0, 0, 0], ["Au", "3b", 0, 0, 0.5], ["Au", "18f", 0.0521, 0.2565, 0.6894]], "relaxed_in": "r²SCAN", "starting_structure": "a calculated one from the Open Quantum Materials Database"}, "ground_state": {"method": "r²SCAN", "program": "our DFT code", "energy_above_hull_meV_per_atom": 9, "magnetic_order": "none"}, "run_times": {"this_property": ["Our DFT code, r²SCAN single point with Bader charges (14 atoms, 432 k-points): 16 s on 16 vCPUs (AMD EPYC)."]}}